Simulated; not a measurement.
{"formula": "Gd3Si2O6Cl5", "space_group": "C2/m", "property": "infrared spectrum", "method": {"name": "r²SCAN, from the harmonic vibrations at Γ and the Born charges, with those charges from Berry phases, and with the electronic permittivity in HSE06", "program": "dft", "known_error": "In our tests of r²SCAN on 200 measured infrared and Raman lines of 41 crystals, half of the frequencies were within 1.6% and nine in ten within 7%, soft ones worst, but no intensity was compared with a measurement; none of those tests was on a magnet."}, "notes": ["In our tests HSE06's electronic permittivity was 5% below the measured one in MnO, and 7 to 25% below PBEsol+U's in four oxides.", "By symmetry, the optical modes are 24Ag + 21Bg, seen in Raman spectra alone; and 22Au + 26Bu, seen in infrared spectra alone.", "Only a few kinds of bond are examined in naming a mode's motion, so it may also stretch others.", "The lines are at their harmonic, transverse frequencies, and a negative one is imaginary. Stability away from Γ wasn't calculated. Intensities are areas, averaged over directions and for a mole of the formula as it's written. A relative one has the largest as 100, and is null where symmetry forbids the line. Brackets give the direction of the field that is absorbed. Only the main shares of the kinetic energy are given.", "The remaining notes are on the crystal's structure and ground state.", "The gap in r²SCAN is typically 20 to 30% too narrow, by our tests.", "r²SCAN can choose the wrong magnetic order, or give one to a crystal that really has none."], "caution": "Some of these results are doubtful; see the notes after them.", "structure": {"cell": {"a": 10.616, "b": 10.496, "c": 11.79, "beta": 103.16}, "sites": [["Gd", "4e", 0.25, 0.25, 0], ["Gd", "8j", 0.1667, 0.2484, 0.669], ["Si", "8j", 0.0361, 0.1447, 0.1429], ["O", "4g", 0, 0.1434, 0], ["O", "4i", 0.0473, 0, 0.1905], ["O", "8j", 0.0865, 0.2173, 0.8281], ["O", "8j", 0.1738, 0.2163, 0.1719], ["Cl", "4i", 0.2268, 0, 0.6678], ["Cl", "4i", 0.3142, 0, 0.0034], ["Cl", "4i", 0.3799, 0, 0.3576], ["Cl", "8j", 0.1058, 0.2159, 0.4202]], "relaxed_in": "r²SCAN", "starting_structure": "a calculated one from the Materials Project"}, "values": {"infrared_active_lines": 48, "strongest_line_cm-1": null, "as_calculated_for_the_unstable_structure": {"strongest_line_cm-1": 963, "its_intensity_km_per_mol": 2330, "total_intensity_km_per_mol": 9856, "highest_polar_longitudinal_frequency_cm-1": 1139, "lines": [{"frequency_cm-1": -97, "symmetry": "Bu (⊥ b)", "relative_intensity": 6, "raman_active": false, "kinetic_energy": "Gd 51%, O 46%"}, {"frequency_cm-1": 43, "symmetry": "Bu (⊥ b)", "relative_intensity": 0, "raman_active": false, "kinetic_energy": "Cl 96%"}, {"frequency_cm-1": 44, "symmetry": "Bg", "relative_intensity": null, "raman_active": true, "kinetic_energy": "Gd 77%, Cl 19%"}, {"frequency_cm-1": 46, "symmetry": "Au (∥ b)", "relative_intensity": 0, "raman_active": false, "kinetic_energy": "Gd 77%, Cl 20%"}, {"frequency_cm-1": 54, "symmetry": "Ag", "relative_intensity": null, "raman_active": true, "kinetic_energy": "Cl 96%"}, {"frequency_cm-1": 59, "symmetry": "Ag", "relative_intensity": null, "raman_active": true, "kinetic_energy": "Cl 92%"}, {"frequency_cm-1": 60, "symmetry": "Bg", "relative_intensity": null, "raman_active": true, "kinetic_energy": "Gd 45%, O 45%"}, {"frequency_cm-1": 61, "symmetry": "Bu (⊥ b)", "relative_intensity": 0, "raman_active": false, "kinetic_energy": "Cl 73%, Gd 26%"}, {"frequency_cm-1": 65, "symmetry": "Bu (⊥ b)", "relative_intensity": 2, "raman_active": false, "kinetic_energy": "Cl 80%, Gd 17%"}, {"frequency_cm-1": 71, "symmetry": "Bu (⊥ b)", "relative_intensity": 2, "raman_active": false, "kinetic_energy": "Cl 71%, Gd 20%"}, {"frequency_cm-1": 74, "symmetry": "Bg", "relative_intensity": null, "raman_active": true, "kinetic_energy": "Cl 90%"}, {"frequency_cm-1": 75, "symmetry": "Ag", "relative_intensity": null, "raman_active": true, "kinetic_energy": "Cl 63%, Gd 31%"}, {"frequency_cm-1": 77, "symmetry": "Ag", "relative_intensity": null, "raman_active": true, "kinetic_energy": "Cl 95%"}, {"frequency_cm-1": 78, "symmetry": "Au (∥ b)", "relative_intensity": 0, "raman_active": false, "kinetic_energy": "Gd 82%"}, {"frequency_cm-1": 84, "symmetry": "Bu (⊥ b)", "relative_intensity": 0, "raman_active": false, "kinetic_energy": "Cl 97%"}, {"frequency_cm-1": 88, "symmetry": "Au (∥ b)", "relative_intensity": 0, "raman_active": false, "kinetic_energy": "Gd 93%"}, {"frequency_cm-1": 90, "symmetry": "Ag", "relative_intensity": null, "raman_active": true, "kinetic_energy": "Cl 75%, Gd 22%"}, {"frequency_cm-1": 92, "symmetry": "Bu (⊥ b)", "relative_intensity": 0, "raman_active": false, "kinetic_energy": "Cl 97%"}, {"frequency_cm-1": 92, "symmetry": "Ag", "relative_intensity": null, "raman_active": true, "kinetic_energy": "Gd 53%, Cl 41%"}, {"frequency_cm-1": 93, "symmetry": "Au (∥ b)", "relative_intensity": 3, "raman_active": false, "kinetic_energy": "Cl 61%, Gd 36%"}, {"frequency_cm-1": 107, "symmetry": "Ag", "relative_intensity": null, "raman_active": true, "kinetic_energy": "Cl 94%"}, {"frequency_cm-1": 110, "symmetry": "Bu (⊥ b)", "relative_intensity": 1, "raman_active": false, "kinetic_energy": "Cl 92%"}, {"frequency_cm-1": 111, "symmetry": "Au (∥ b)", "relative_intensity": 0, "raman_active": false, "kinetic_energy": "Gd 54%, O 19%"}, {"frequency_cm-1": 119, "symmetry": "Ag", "relative_intensity": null, "raman_active": true, "kinetic_energy": "Cl 96%"}, {"frequency_cm-1": 119, "symmetry": "Bg", "relative_intensity": null, "raman_active": true, "kinetic_energy": "Gd 83%"}, {"frequency_cm-1": 123, "symmetry": "Bu (⊥ b)", "relative_intensity": 2, "raman_active": false, "kinetic_energy": "O 41%, Gd 33%, Cl 21%"}, {"frequency_cm-1": 131, "symmetry": "Ag", "relative_intensity": null, "raman_active": true, "kinetic_energy": "Gd 53%, O 28%, Cl 16%"}, {"frequency_cm-1": 138, "symmetry": "Au (∥ b)", "relative_intensity": 0, "raman_active": false, "kinetic_energy": "Gd 78%"}, {"frequency_cm-1": 142, "symmetry": "Bu (⊥ b)", "relative_intensity": 0, "raman_active": false, "kinetic_energy": "Gd 49%, Cl 30%, O 20%"}, {"frequency_cm-1": 147, "symmetry": "Bg", "relative_intensity": null, "raman_active": true, "kinetic_energy": "Cl 42%, Gd 29%, O 27%"}, {"frequency_cm-1": 152, "symmetry": "Ag", "relative_intensity": null, "raman_active": true, "kinetic_energy": "Gd 46%, O 29%, Cl 24%"}, {"frequency_cm-1": 154, "symmetry": "Bu (⊥ b)", "relative_intensity": 7, "raman_active": false, "kinetic_energy": "Gd 60%, Cl 35%"}, {"frequency_cm-1": 156, "symmetry": "Au (∥ b)", "relative_intensity": 7, "raman_active": false, "kinetic_energy": "Gd 48%, Cl 25%, O 19%"}, {"frequency_cm-1": 158, "symmetry": "Bu (⊥ b)", "relative_intensity": 1, "raman_active": false, "kinetic_energy": "Gd 70%, Cl 23%"}, {"frequency_cm-1": 163, "symmetry": "Bg", "relative_intensity": null, "raman_active": true, "kinetic_energy": "O 59%, Si 31%", "motion": "turns Si₄O₁₂ groups"}, {"frequency_cm-1": 169, "symmetry": "Au (∥ b)", "relative_intensity": 0, "raman_active": false, "kinetic_energy": "Cl 60%, Gd 30%"}, {"frequency_cm-1": 171, "symmetry": "Bu (⊥ b)", "relative_intensity": 14, "raman_active": false, "kinetic_energy": "Cl 71%, Gd 25%"}, {"frequency_cm-1": 175, "symmetry": "Ag", "relative_intensity": null, "raman_active": true, "kinetic_energy": "O 59%, Gd 30%"}, {"frequency_cm-1": 179, "symmetry": "Bg", "relative_intensity": null, "raman_active": true, "kinetic_energy": "Cl 57%, Gd 25%, O 16%"}, {"frequency_cm-1": 186, "symmetry": "Ag", "relative_intensity": null, "raman_active": true, "kinetic_energy": "O 56%, Gd 30%", "motion": "bends Si₄O₁₂ groups"}, {"frequency_cm-1": 190, "symmetry": "Bu (⊥ b)", "relative_intensity": 2, "raman_active": false, "kinetic_energy": "O 55%, Gd 38%"}, {"frequency_cm-1": 193, "symmetry": "Bu (⊥ b)", "relative_intensity": 16, "raman_active": false, "kinetic_energy": "Gd 53%, O 22%, Cl 18%"}, {"frequency_cm-1": 210, "symmetry": "Ag", "relative_intensity": null, "raman_active": true, "kinetic_energy": "Cl 94%"}, {"frequency_cm-1": 213, "symmetry": "Bu (⊥ b)", "relative_intensity": 0, "raman_active": false, "kinetic_energy": "Cl 37%, Si 33%, O 24%"}, {"frequency_cm-1": 215, "symmetry": "Au (∥ b)", "relative_intensity": 7, "raman_active": false, "kinetic_energy": "Cl 58%, O 34%"}, {"frequency_cm-1": 217, "symmetry": "Bg", "relative_intensity": null, "raman_active": true, "kinetic_energy": "Cl 91%"}, {"frequency_cm-1": 220, "symmetry": "Au (∥ b)", "relative_intensity": 6, "raman_active": false, "kinetic_energy": "Cl 81%"}, {"frequency_cm-1": 228, "symmetry": "Au (∥ b)", "relative_intensity": 1, "raman_active": false, "kinetic_energy": "O 51%, Cl 41%"}, {"frequency_cm-1": 231, "symmetry": "Bg", "relative_intensity": null, "raman_active": true, "kinetic_energy": "Cl 81%"}, {"frequency_cm-1": 231, "symmetry": "Au (∥ b)", "relative_intensity": 6, "raman_active": false, "kinetic_energy": "O 50%, Cl 43%"}, {"frequency_cm-1": 236, "symmetry": "Bg", "relative_intensity": null, "raman_active": true, "kinetic_energy": "O 80%, Cl 16%", "motion": "turns Si₄O₁₂ groups"}, {"frequency_cm-1": 238, "symmetry": "Ag", "relative_intensity": null, "raman_active": true, "kinetic_energy": "Cl 70%, O 21%"}, {"frequency_cm-1": 239, "symmetry": "Au (∥ b)", "relative_intensity": 14, "raman_active": false, "kinetic_energy": "Cl 53%, O 40%"}, {"frequency_cm-1": 240, "symmetry": "Bu (⊥ b)", "relative_intensity": 12, "raman_active": false, "kinetic_energy": "O 75%, Gd 16%"}, {"frequency_cm-1": 243, "symmetry": "Ag", "relative_intensity": null, "raman_active": true, "kinetic_energy": "O 59%, Cl 29%"}, {"frequency_cm-1": 254, "symmetry": "Bg", "relative_intensity": null, "raman_active": true, "kinetic_energy": "Cl 79%"}, {"frequency_cm-1": 255, "symmetry": "Bg", "relative_intensity": null, "raman_active": true, "kinetic_energy": "Si 38%, O 37%, Cl 20%", "motion": "bends Si₄O₁₂ groups"}, {"frequency_cm-1": 274, "symmetry": "Au (∥ b)", "relative_intensity": 0, "raman_active": false, "kinetic_energy": "Cl 92%"}, {"frequency_cm-1": 278, "symmetry": "Bu (⊥ b)", "relative_intensity": 0, "raman_active": false, "kinetic_energy": "O 88%", "motion": "bends Si₄O₁₂ groups"}, {"frequency_cm-1": 286, "symmetry": "Bg", "relative_intensity": null, "raman_active": true, "kinetic_energy": "Cl 91%"}, {"frequency_cm-1": 287, "symmetry": "Ag", "relative_intensity": null, "raman_active": true, "kinetic_energy": "O 93%", "motion": "bends Si₄O₁₂ groups"}, {"frequency_cm-1": 372, "symmetry": "Au (∥ b)", "relative_intensity": 0, "raman_active": false, "kinetic_energy": "O 78%", "motion": "bends Si₄O₁₂ groups"}, {"frequency_cm-1": 380, "symmetry": "Au (∥ b)", "relative_intensity": 0, "raman_active": false, "kinetic_energy": "O 87%", "motion": "bends Si₄O₁₂ groups"}, {"frequency_cm-1": 396, "symmetry": "Bg", "relative_intensity": null, "raman_active": true, "kinetic_energy": "O 65%, Si 32%", "motion": "bends Si₄O₁₂ groups"}, {"frequency_cm-1": 404, "symmetry": "Ag", "relative_intensity": null, "raman_active": true, "kinetic_energy": "O 99%", "motion": "bends Si₄O₁₂ groups"}, {"frequency_cm-1": 404, "symmetry": "Bu (⊥ b)", "relative_intensity": 0, "raman_active": false, "kinetic_energy": "O 97%", "motion": "bends Si₄O₁₂ groups"}, {"frequency_cm-1": 406, "symmetry": "Bu (⊥ b)", "relative_intensity": 10, "raman_active": false, "kinetic_energy": "O 92%", "motion": "bends Si₄O₁₂ groups"}, {"frequency_cm-1": 411, "symmetry": "Ag", "relative_intensity": null, "raman_active": true, "kinetic_energy": "O 75%, Si 23%", "motion": "bends Si₄O₁₂ groups"}, {"frequency_cm-1": 425, "symmetry": "Bg", "relative_intensity": null, "raman_active": true, "kinetic_energy": "O 67%, Si 31%", "motion": "bends Si₄O₁₂ groups"}, {"frequency_cm-1": 470, "symmetry": "Au (∥ b)", "relative_intensity": 0, "raman_active": false, "kinetic_energy": "O 55%, Si 42%", "motion": "bends Si₄O₁₂ groups"}, {"frequency_cm-1": 471, "symmetry": "Au (∥ b)", "relative_intensity": 12, "raman_active": false, "kinetic_energy": "O 67%, Si 31%", "motion": "bends Si₄O₁₂ groups"}, {"frequency_cm-1": 479, "symmetry": "Bg", "relative_intensity": null, "raman_active": true, "kinetic_energy": "O 70%, Si 29%", "motion": "bends Si₄O₁₂ groups"}, {"frequency_cm-1": 481, "symmetry": "Ag", "relative_intensity": null, "raman_active": true, "kinetic_energy": "O 66%, Si 33%", "motion": "bends Si₄O₁₂ groups"}, {"frequency_cm-1": 497, "symmetry": "Bu (⊥ b)", "relative_intensity": 41, "raman_active": false, "kinetic_energy": "O 68%, Si 29%", "motion": "bends Si₄O₁₂ groups"}, {"frequency_cm-1": 512, "symmetry": "Ag", "relative_intensity": null, "raman_active": true, "kinetic_energy": "O 93%", "motion": "bends Si₄O₁₂ groups"}, {"frequency_cm-1": 526, "symmetry": "Bu (⊥ b)", "relative_intensity": 6, "raman_active": false, "kinetic_energy": "O 72%, Si 26%", "motion": "bends Si₄O₁₂ groups"}, {"frequency_cm-1": 550, "symmetry": "Bg", "relative_intensity": null, "raman_active": true, "kinetic_energy": "O 81%, Si 16%", "motion": "bends Si₄O₁₂ groups"}, {"frequency_cm-1": 592, "symmetry": "Ag", "relative_intensity": null, "raman_active": true, "kinetic_energy": "Si 55%, O 45%", "motion": "stretches Si–O symmetrically"}, {"frequency_cm-1": 617, "symmetry": "Au (∥ b)", "relative_intensity": 1, "raman_active": false, "kinetic_energy": "Si 74%, O 26%", "motion": "stretches Si–O"}, {"frequency_cm-1": 716, "symmetry": "Bu (⊥ b)", "relative_intensity": 26, "raman_active": false, "kinetic_energy": "Si 53%, O 46%", "motion": "stretches Si–O"}, {"frequency_cm-1": 799, "symmetry": "Ag", "relative_intensity": null, "raman_active": true, "kinetic_energy": "Si 71%, O 29%", "motion": "stretches Si–O"}, {"frequency_cm-1": 866, "symmetry": "Bg", "relative_intensity": null, "raman_active": true, "kinetic_energy": "O 82%, Si 18%", "motion": "stretches Si–O symmetrically"}, {"frequency_cm-1": 904, "symmetry": "Au (∥ b)", "relative_intensity": 26, "raman_active": false, "kinetic_energy": "O 77%, Si 23%", "motion": "stretches Si–O symmetrically"}, {"frequency_cm-1": 949, "symmetry": "Bu (⊥ b)", "relative_intensity": 23, "raman_active": false, "kinetic_energy": "O 66%, Si 34%", "motion": "stretches Si–O"}, {"frequency_cm-1": 963, "symmetry": "Bu (⊥ b)", "relative_intensity": 100, "raman_active": false, "kinetic_energy": "O 55%, Si 45%", "motion": "stretches Si–O antisymmetrically"}, {"frequency_cm-1": 965, "symmetry": "Ag", "relative_intensity": null, "raman_active": true, "kinetic_energy": "O 55%, Si 45%", "motion": "stretches Si–O antisymmetrically"}, {"frequency_cm-1": 1000, "symmetry": "Ag", "relative_intensity": null, "raman_active": true, "kinetic_energy": "O 70%, Si 29%", "motion": "stretches Si–O symmetrically"}, {"frequency_cm-1": 1009, "symmetry": "Au (∥ b)", "relative_intensity": 0, "raman_active": false, "kinetic_energy": "O 60%, Si 40%", "motion": "stretches Si–O antisymmetrically"}, {"frequency_cm-1": 1025, "symmetry": "Bg", "relative_intensity": null, "raman_active": true, "kinetic_energy": "O 60%, Si 40%", "motion": "stretches Si–O antisymmetrically"}, {"frequency_cm-1": 1061, "symmetry": "Bg", "relative_intensity": null, "raman_active": true, "kinetic_energy": "O 80%, Si 20%", "motion": "stretches Si–O antisymmetrically"}, {"frequency_cm-1": 1112, "symmetry": "Bg", "relative_intensity": null, "raman_active": true, "kinetic_energy": "O 87%", "motion": "stretches Si–O"}, {"frequency_cm-1": 1112, "symmetry": "Au (∥ b)", "relative_intensity": 37, "raman_active": false, "kinetic_energy": "O 79%, Si 21%", "motion": "stretches Si–O"}, {"frequency_cm-1": 1120, "symmetry": "Bu (⊥ b)", "relative_intensity": 28, "raman_active": false, "kinetic_energy": "O 84%, Si 15%", "motion": "stretches Si–O"}]}}, "ground_state": {"method": "r²SCAN", "program": "dft", "energy_above_hull_meV_per_atom": 2, "magnetic_order": "antiferromagnetic", "kind_of_order_is_decided_in_this_method": false}, "notes_on_the_results": {"notes": ["No line or strength counts as a value, since the structure is unstable.", "The Born charges, as means over directions and each element's atoms, are 4.00 for Gd, 3.48 for Si, −2.07 for O and −1.31 for Cl. A line's dipole needn't follow from the mean Born charges, since their principal values run from −3.14 to −1.11 for O and from −2.83 to −0.55 for Cl.", "An imaginary frequency means that in r²SCAN the crystal would distort along that vibration. Moving the atoms along the vibration at 97i cm⁻¹ would lower the space group to Cm.", "The remaining notes are on the crystal's structure and ground state.", "The magnetic order is undecided, since the lowest states are too close to rank with confidence."]}, "run_times": {"this_property": ["r²SCAN finite-difference Γ-point phonons with their ground state (32 atoms, 18 k-points, spin-polarised): 33 min on 16 vCPUs (AMD EPYC).", "r²SCAN single point with Berry-phase polarisation, 53 runs (32 atoms, 18 k-points, spin-polarised): 19 to 40 s each on 16 vCPUs (AMD EPYC), summing to 29 min.", "HSE06 single point (32 atoms, 9 k-points, spin-polarised): 60 s on 16 vCPUs (AMD EPYC).", "HSE06 DFPT permittivity and Born charges with their ground state (32 atoms, 9 k-points, further k-points of its own for the field's response, spin-polarised): 21 min on 32 vCPUs (AMD EPYC).", "Together these used 28 vCPU-hours."]}}